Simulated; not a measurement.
{"formula": "GaAsO4", "space_group": "P3_121", "property": "pair of antisites", "of": {"defect": "As and Ga on each other's sites", "charge": 0}, "method": {"name": "r²SCAN supercell, relaxed in a fixed cell", "program": "dft", "known_error": "It wasn't checked against measurement; in our tests larger cells changed it by up to 0.52 eV, and may change it by more where the two atoms aren't neighbours or leave their sites."}, "notes": ["Two nearby atoms of unlike elements, from among As and Ga, were exchanged in a supercell of 72 atoms that repeats every 10.0 Å, and all atoms were relaxed in the fixed cell.", "Only the neutral defect was calculated, though in a crystal with a gap a charged one may cost less.", "The remaining notes are on the crystal's structure and ground state.", "The gap in r²SCAN is typically 20 to 30% too narrow, by our tests."], "caution": "Some of these results are doubtful; see the notes after them.", "values": {"energy_to_exchange_two_nearby_atoms_eV": 3.15}, "structure": {"cell": {"a": 4.999, "c": 11.439}, "sites": [["Ga", "3a", 0.451, 0, "1/3"], ["As", "3b", 0.4491, 0, "5/6"], ["O", "6c", 0.0801, 0.6825, 0.2836], ["O", "6c", 0.1014, 0.7044, 0.7949]], "relaxed_in": "r²SCAN", "starting_structure": "a measured one from the Crystallography Open Database"}, "ground_state": {"method": "r²SCAN", "program": "dft", "energy_above_hull_meV_per_atom": 0, "magnetic_order": "none"}, "notes_on_the_results": {"notes": ["The pair is As–Ga (3.17 Å), whose exchange takes 3.15 eV.", "The mean distance to the atoms that were nearest to each site goes from 1.68 to 1.84 Å with Ga on As's site (4 O, which end at 1.79 to 1.98 Å) and from 1.83 to 1.70 Å with As on Ga's site (4 O).", "The crystal's gap in r²SCAN is 4.13 eV, and the swap leaves 4.0 electrons in it, about 0.7 eV above the valence band, and 6.0 electrons in it, about 1.3 eV above the valence band. Further filled levels lie up to about 0.3 eV above the valence band.", "A learned potential (PET-OMat) finds the crystal itself ready to distort, which may be its own error, so DFT started from the undistorted crystal. Other minima weren't looked for, and one may be lower."]}, "run_times": {"this_property": ["The learned potential PET-OMat, relaxations of a supercell with an antisite pair (72 atoms, 1 defect position): 96 s on 16 vCPUs (AMD EPYC).", "r²SCAN relaxation in a fixed cell, 2 runs (72 atoms, 9 k-points): 32 s (6 steps) and 45 s (8 steps) on 16 vCPUs (AMD EPYC).", "r²SCAN single point, 3 runs (72 atoms): from 27 s (18 k-points) to 34 s (9 k-points, spin-polarised) on 16 vCPUs (AMD EPYC), summing to 93 s.", "r²SCAN single point (18 atoms, 72 k-points): 9 s on 4 vCPUs (AMD EPYC).", "r²SCAN single point (18 atoms, 36 k-points): 9 s on 4 vCPUs (Intel Xeon 6975P-C).", "Together these used 72 vCPU-minutes.", "Its runs, timed or not, include those on the perfect crystal."]}}